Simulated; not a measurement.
{"formula": "Nb2WMn", "space_group": "P4/mmm", "property": "optical response and colour of a metal", "method": {"name": "r²SCAN", "program": "dft", "known_error": "In our tests on 21 metals, its reflectance near 633 nm missed the measured one by 4 percentage points in the median, but by 19 to 28 in copper, TiN and AuAl₂, and in an earlier test by 38 in VN."}, "notes": ["The spectrum is that of independent particles, without local fields or spin–orbit coupling. The free electrons' damping isn't calculated, but taken as 0.1 eV. The transitions between bands are smeared by 0.1 eV, and their lifetimes, which would smooth peaks and dips, are left out.", "A reflectance is a flat surface's at normal incidence, and the colour is that of its mirror reflection in daylight. They and ε are means over polarisations. The film is free-standing and has that mean ε, and the sunlight is AM1.5G. The sphere is far smaller than the wavelength, and a value for a range is a mean over photon energy.", "These are the figures of the magnetic order that is given, and can change much with that order. The plasma energy and colour can be far off if the moments are false.", "The lowest plasmon is taken as the first energy at which ε₁ rises through zero with an ε₂ under 2, or under 5 if that zero is sharp. The strongest peak of energy loss can lie far higher. Over 8 eV ε₁ often grazes zero, so the plasmon can be many eV wide, and another zero could have counted. Its energy hasn't been tested against measurement.", "The remaining notes are on the crystal's structure and ground state.", "r²SCAN can give a metal moments that are too large, or that the real one lacks, and can choose the wrong order."], "structure": {"cell": {"a": 4.506, "c": 3.189}, "sites": [["Nb", "2e", 0, 0.5, 0.5], ["W", "1a", 0, 0, 0], ["Mn", "1c", 0.5, 0.5, 0]], "relaxed_in": "r²SCAN", "starting_structure": "a calculated one from the Alexandria database"}, "values": {"unscreened_plasma_energy_of_free_electrons_eV": 5.42, "least_unscreened_plasma_energy_over_polarisations_eV": 5.07, "polarisation_of_plasmon_and_onset": "along c", "lowest_plasmon_eV": 15.61, "interband_onset_eV": null, "reflectance_percent": {"450 nm": 56, "550 nm": 62, "633 nm": 64, "650 nm": 65}, "permittivity_at_633_nm": {"ε1": -6.4, "ε2": 29}, "interband_ε2": {"0.5 eV": 79, "0.75 eV": 59, "1 eV": 55, "1.25 eV": 46, "1.5 eV": 42, "2 eV": 29, "3 eV": 20, "5 eV": 17}, "plasmonic_quality_−ε1/ε2_at_633_nm": 0.22, "colour_CIELAB": {"L*": 83, "a*": 1, "b*": 5, "C*": 5}, "sunlight_absorbed_by_an_opaque_piece_percent": 34, "daylight_through_a_10_nm_film_percent": 16, "width_of_hyperbolic_range_eV": 0.0, "absorption_of_a_small_sphere_in_water_um2_per_um3": {"400 to 700 nm": 11, "700 to 1350 nm": 3.2}, "mean_interband_ε2_from_800_to_2500_nm": 54}, "ground_state": {"method": "r²SCAN", "program": "dft", "energy_above_hull_meV_per_atom": 80, "magnetic_order": "antiferromagnetic"}, "notes_on_the_results": {"notes": ["The free electrons' plasma energy is 5.42 eV (5.1 across c and 6.1 along c). The plasmon is given for light polarised along c, where the crystal conducts best. That polarisation's ε₁ first rises through zero at 3.81 eV, but with an ε₂ of 13 that is too damped to count as a plasmon. The lowest zero that is sharp, or has little loss, is the plasmon at 15.61 eV.", "For light polarised along c, the ε₂ of the transitions between bands is already over 1 at 0.3 eV, the lowest energy that is looked at, so no onset is given. A clear window, in which it stays under 1 just above the plasmon, is looked for only where the plasmon lies under 5 eV.", "At 633 nm, depending on the polarisation, it reflects 63% across c and 66% along c, a contrast of 3 points.", "The absorption of a small sphere of it in water has no strong, clear peak between 0.5 and 5 eV, but rises to 30 μm² per μm³ by 5 eV. The sphere's plasmon needs ε₁ near −3.5 and a small ε₂.", "From 4.02 eV to 4.19 eV, ε₁ is negative for one polarisation and positive for another, and that is the widest of several such stretches. But to count as hyperbolic it has to be larger in size than ε₂ in both, and no such range is 0.05 eV wide. Within that stretch it comes nearest at 4.11 eV, where ε is −1.4 + 19i across c and 1.1 + 18i along c."]}, "run_times": {"this_property": ["r²SCAN single point with independent-particle optics (8 atoms, 640 k-points, 160-point k-mesh for the optics, 137 bands, k·p interpolation between the k-points, spin-polarised): 3.4 min on 4 vCPUs (Intel Xeon)."]}}